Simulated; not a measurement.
{"what": "The least recoil energy that knocks Mo off a surface, as in sputtering and in the ion step of plasma atomic layer etching", "surface": "bare Mo(110), then modified (added F: 3 in the cell, or 3.6 per nm²)", "kick": "It's given to the Mo atom, along the outward normal.", "series": "Other records change the material, its ending, the modifier, its coverage, the kicked atoms or the angle.", "method": "Born–Oppenheimer molecular dynamics in plane-wave PAW DFT, with r²SCAN in VASP, a cutoff of 400 eV and no dipole correction. It has a shifted 2×2 mesh, Gaussian smearing of 0.2 eV, whose free energy it follows, and the PAW files F and Mo.", "search": "The kicked atoms are given one common velocity, and the rest start still, at 0 K. Velocity Verlet moves them on VASP's forces, with no thermostat and a time step that keeps each move under about 0.1 Å. As bonds stretch, the electrons are solved again from spin-polarised starts, and a lower state is taken. A trial near the threshold then goes back to about where that state became the lower. The energy that it still gains is added to the outward motion of the kicked atoms and their ligands. A trial ends once the leading atom has turned back, or has come clear, with whatever it carries, by 2.5 Å more than the covalent radii's sum and at least 4 Å, or by 0.8 Å less once it's over the whole slab and pulled by under 0.2 eV/Å. One that does neither in 1.6 ps or 700 steps, or that nears the slab's next image, counts as not leaving. One that is clear counts as leaving if it has energy to spare. That is its kinetic energy along the normal, less the binding that remains and the numerical drift of the total energy, of which a hot molecule, or one with atoms that weren't kicked, is charged only its rise's share. The binding comes from the slab and the fragment calculated apart, each neutral and as it stands. Kicks are tried until one that takes it off and one that doesn't lie within 6%. That assumes that a stronger kick never does less, which can fail where the atom runs into others or can take them with it. Where that seemed likely, a weaker kick was tried too.", "limits": "This is one site and one direction, and counts only the first flight. What leaves is taken to be neutral, and the electrons stay in their lowest state that was found. Their total spin is free to change, which a real flight may be too quick for, and would then cost more. There are no vibrations, which would spread the threshold, and no spin–orbit coupling, which would lower it for a heavy open-shell atom. It isn't the ion energy at which sputtering begins, since an ion passes on only part of its energy, and that has to be turned outwards.", "check_against_measurements": "Three thresholds in r²SCAN were checked against electron-beam damage. A threshold's largest part is the energy to free an atom, which was checked by 24 elements' cohesive energies, without zero-point or spin–orbit terms. In r²SCAN those are a mean of 0.36 eV (6%) off, and the differences between elements 0.51 eV (25%), of which 94% have the right sign. The three thresholds meet the marks that were set beforehand, but those differences miss theirs, of 20%, so a comparison between elemental solids is rough. Mo's own cohesive energy is 5.70 eV, 16.5% under the measured one (Kittel, 2005). Its bonds to other elements weren't checked.", "slab": "Mo₆₀F₃, over 84 Å². The slab was cut from the bulk crystal, with 5 atomic layers. The lowest 2 are held at the bulk's places. The modified layer is the lowest, in r²SCAN+rVV10 in our DFT code, of those that learned potentials proposed after 7,072 trial structures. A plasma leaves a layer that is less ordered, and often thicker. Its lattice is r²SCAN+rVV10's, from our DFT code. Its free atoms were relaxed in r²SCAN in VASP, to a largest force of 0.03 eV/Å.", "threshold_in_r²SCAN": {"eV": 8.11, "between_eV": [7.897, 8.331], "found": "as the middle of those two kicks, to within 2.7%", "the_Mo_leaves_just_above_it_as": "Mo", "ratio_to_the_frozen_removal_energy": 1.13}, "the_kicked_atoms": {"about": "In r²SCAN, before the kick. Bonds are judged by distance, up to 1.25 times the covalent radii's sum, but none is counted between a compound's cations, and only one for an H on a non-metal. Bader's charges scatter by about 0.1 e between like atoms.", "kicked_mass_Da": 96.0, "depth_of_the_Mo_under_the_highest_atom_Å": 1.43, "bonds_to_the_rest_Å": {"Mo–Mo": [2.5, 2.68, 2.7, 2.7, 2.75, 2.96, 3.05, 3.12, 3.15, 3.17], "Mo–F": [2.3]}, "in_the_way": "Going straight, a kicked Mo would pass 1.81 Å from F 36. They're 2.30 Å apart at rest, and their covalent radii sum to 2.11. So it probably has to squeeze past, and the threshold may not be a measure of its bonds alone.", "Bader_charges_e": {"the_kicked_Mo": 0.15, "mean_of_the_atoms_that_hold_it": {"F": -0.73, "Mo": 0.08}}}, "frozen_removal_energy": {"about": "The energy to take the kicked atoms far away with every atom frozen, theirs and the slab's, as single points on the r²SCAN structure. The slab and the free atoms are each neutral, and each the lowest that a few starting spins led to. The other methods start from r²SCAN's electronic states, and only rVV10 has long-range dispersion. Nothing relaxes, so it's more than a desorption energy.", "eV": {"r²SCAN": 7.18, "r²SCAN+rVV10": 7.58, "PBEsol": 8.8, "RPBE": 6.81}, "the_methods": "agree that it costs energy", "spread_eV": 1.99, "spread_%_of_r²SCAN's": 27.8, "moments_in_r²SCAN_μB": {"free Mo": 6, "the slab that is left": 0.0}}, "trials_in_r²SCAN": [{"kick_eV": 7.897, "outcome": "the Mo turned back", "after_fs": 489, "steps_calculated": 160, "highest_rise_Å": 4.56, "gained_by_changes_of_spin_state_eV": 0.01, "drift_of_the_total_energy_%_of_the_kick": 0.1}, {"kick_eV": 8.331, "outcome": "Mo leaves", "after_fs": 252, "steps_calculated": 86, "highest_rise_Å": 4.73, "kinetic_energy_along_the_normal_eV": 0.37, "binding_that_remains_eV": 0.14, "spare_eV": 0.21, "gained_by_changes_of_spin_state_eV": 0.03, "drift_of_the_total_energy_%_of_the_kick": 0.2}, {"kick_eV": 8.789, "outcome": "Mo leaves", "after_fs": 217, "steps_calculated": 76, "highest_rise_Å": 4.8, "kinetic_energy_along_the_normal_eV": 0.8, "binding_that_remains_eV": 0.15, "spare_eV": 0.64, "gained_by_changes_of_spin_state_eV": 0.03, "drift_of_the_total_energy_%_of_the_kick": 0.1}, {"kick_eV": 10.35, "outcome": "Mo leaves", "after_fs": 163, "steps_calculated": 62, "highest_rise_Å": 4.82, "kinetic_energy_along_the_normal_eV": 2.33, "binding_that_remains_eV": 0.14, "spare_eV": 2.16, "gained_by_changes_of_spin_state_eV": 0.04, "drift_of_the_total_energy_%_of_the_kick": 0.2}], "the_slowest_flight_that_left": {"about": "In r²SCAN, after the kick of 8.331 eV. The rise, the kinetic energy and the pull are along the normal, for the centre of mass of the kicked atoms with any ligands that hung on them, less any that have broken away. Their moment is that within the PAW spheres, which hold only part of it.", "columns": ["fs", "rise_Å", "kinetic_energy_eV", "the_cell's_potential_energy_eV", "pull_back_eV_per_Å", "moment_μB"], "rows": [[14.27, 0.57, 7.14, 1.14, 3.57, 0.0], [26.73, 1.01, 5.58, 2.29, 2.89, 2.05], [43.61, 1.54, 4.34, 3.38, 2.14, 3.13], [62.63, 2.07, 3.24, 4.69, 2.05, 3.83], [82.24, 2.53, 2.34, 5.41, 1.78, 4.16], [108.39, 3.04, 1.55, 6.45, 1.33, 4.35], [137.81, 3.51, 1.01, 6.86, 0.99, 4.44], [177.04, 4.0, 0.63, 6.98, 0.56, 4.51], [229.35, 4.53, 0.42, 7.28, 0.28, 4.55]], "hardest_pull_eV_per_Å": 3.98, "at_a_rise_of_Å": 0.84, "as_Mo_comes_clear": {"angle_from_the_normal_deg": 35, "kinetic_energy_of_its_sideways_motion_eV": 0.18, "kinetic_energy_of_the_slab_eV": 0.53, "largest_move_of_an_atom_of_the_slab_Å": 0.23}}, "least_energy_of_a_particle_that_could_give_the_kick": {"about": "By the kinematics of one elastic head-on collision, from the r²SCAN threshold. They hold only for one direct hit from behind the atom, as by an electron that has crossed a thin foil, and aren't thresholds for a plasma's ions.", "an_ion_eV": {"He": 52.8, "Ne": 14.1, "Ar": 9.77, "Kr": 8.15, "Xe": 8.32}, "an_electron_keV": 279.0}, "tests_of_the_method": {"The frozen removal energy in r²SCAN on a shifted 4×4 mesh": {"eV": 7.17, "difference_eV": -0.01, "difference_%": -0.1}}, "structure": {"about": "In Å, with atoms counted from 0.", "cell": [[10.428, 0.0, 0.0], [-3.792, 8.044, 0.0], [0.0, 0.0, 24.3]], "symbols": ["Mo", "Mo", "Mo", "Mo", "Mo", "Mo", "Mo", "Mo", "Mo", "Mo", "Mo", "Mo", "Mo", "Mo", "Mo", "Mo", "Mo", "Mo", "Mo", "Mo", "Mo", "Mo", "Mo", "Mo", "Mo", "Mo", "Mo", "Mo", "Mo", "Mo", "Mo", "Mo", "Mo", "Mo", "Mo", "Mo", "F", "Mo", "Mo", "Mo", "Mo", "Mo", "Mo", "Mo", "Mo", "Mo", "Mo", "Mo", "Mo", "Mo", "Mo", "Mo", "Mo", "Mo", "Mo", "Mo", "Mo", "Mo", "Mo", "Mo", "Mo", "F", "F"], "positions": [[-0.474, 4.692, 2.0], [0.0, 7.373, 2.0], [1.422, 0.67, 2.0], [1.896, 3.352, 2.0], [2.37, 6.033, 2.0], [4.266, 2.011, 2.0], [4.74, 4.692, 2.0], [5.214, 7.373, 2.0], [6.636, 0.67, 2.0], [7.11, 3.352, 2.0], [-2.844, 6.033, 2.0], [-0.948, 2.011, 2.0], [0.948, 5.362, 4.223], [5.214, 0.0, 4.223], [2.844, 1.341, 4.223], [3.318, 4.022, 4.223], [3.792, 6.703, 4.223], [5.688, 2.681, 4.223], [6.162, 5.362, 4.223], [0.0, 0.0, 4.223], [8.058, 1.341, 4.223], [-1.896, 4.022, 4.223], [-1.422, 6.703, 4.223], [0.474, 2.681, 4.223], [2.372, 6.025, 6.45], [6.635, 0.679, 6.447], [4.266, 2.006, 6.451], [4.744, 4.694, 6.44], [3.802, 6.688, 8.652], [8.07, 1.32, 8.699], [5.685, 2.692, 8.686], [6.161, 5.333, 8.694], [5.252, 7.282, 10.851], [-1.026, 2.175, 10.879], [7.173, 3.26, 10.859], [-2.82, 5.968, 10.731], [-0.335, 0.712, 12.278], [7.112, 3.344, 6.449], [11.375, -2.002, 6.447], [9.006, -0.676, 6.451], [9.484, 2.013, 6.44], [8.542, 4.007, 8.652], [12.81, -1.362, 8.699], [10.425, 0.011, 8.686], [10.901, 2.651, 8.694], [9.991, 4.601, 10.851], [3.714, -0.506, 10.879], [11.913, 0.579, 10.859], [1.92, 3.287, 10.731], [8.06, 8.707, 6.449], [12.323, 3.361, 6.447], [9.954, 4.687, 6.451], [10.432, 7.376, 6.44], [9.49, 9.369, 8.652], [13.758, 4.001, 8.699], [11.373, 5.374, 8.686], [11.849, 8.014, 8.694], [10.939, 9.963, 10.851], [4.662, 4.857, 10.879], [12.861, 5.941, 10.859], [2.868, 8.65, 10.731], [5.353, 3.394, 12.278], [4.405, -1.969, 12.278]], "held_atoms": [0, 1, 2, 3, 4, 5, 6, 7, 8, 9, 10, 11, 12, 13, 14, 15, 16, 17, 18, 19, 20, 21, 22, 23], "kicked_atoms": [32], "direction_of_the_kick": [0, 0, 1], "moves_of_over_0.2_Å_by_the_end_of_the_trial_at_8.331_eV": {"Mo 32": [-0.96, -0.63, 4.73], "F 36": [0.02, 0.21, 0.06], "Mo 47": [0.13, 0.18, -0.01], "Mo 57": [0.17, -0.05, 0.13]}}, "run_times": ["r²SCAN relaxation in VASP (63 atoms): 749 s on 32 vCPUs (AMD EPYC).", "single point in VASP (r²SCAN), 7 runs (62 to 63 atoms): 220 to 872 s each on 32 vCPUs (AMD EPYC).", "single points of a free atom or molecule in VASP, in several spin states (r²SCAN) (1 atoms): 260 s on 16 vCPUs (AMD EPYC).", "a leg of a r²SCAN trajectory in VASP, 13 runs (63 atoms): 1,847 to 6,523 s each on 32 vCPUs (AMD EPYC, Intel Xeon).", "single points in VASP (r²SCAN, r²SCAN+rVV10, PBEsol, RPBE), 2 runs (62 to 63 atoms): 306 to 428 s each on 32 vCPUs (AMD EPYC).", "single points of a free atom or molecule in VASP, in several spin states (r²SCAN, r²SCAN+rVV10, PBEsol, RPBE) (1 atoms): 277 s on 16 vCPUs (AMD EPYC).", "r²SCAN single point in VASP, with Bader's charges by critic2 (63 atoms): 665 s on 32 vCPUs (AMD EPYC)."]}